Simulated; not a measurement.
{"formula": "PdRh2Se4", "space_group": "C2/m", "property": "Bader charges", "method": {"name": "r²SCAN, with Bader's analysis of the density", "program": "our DFT code", "known_error": "In our tests on over 100 crystals, our DFT code's and VASP's mean charges of an element differed by 0.01 e in the median, and by about 0.3 e at most, in perchlorates, where our DFT code's match a calculation with all the electrons."}, "notes": ["Sites are numbered by element in the order of the structure's list, and are given only where an element's atoms differ by 0.05 e or more.", "A Bader charge is not an oxidation state: in a salt it's usually smaller, and in an alloy it also counts how the atoms share the space.", "Our own script averages the atoms' charges, and gives any maximum of the density on a bond between two like atoms of a non-metal or metalloid to those atoms.", "Electrons between the atoms, as in an electride, count as an atom's unless the density has a maximum there."], "structure": {"cell": {"a": 12.912, "b": 3.702, "c": 6.385, "beta": 117.83}, "sites": [["Pd", "2a", 0, 0, 0], ["Rh", "4i", 0.2624, 0, 0.2801], ["Se", "4i", 0.1273, 0, 0.4598], ["Se", "4i", 0.3594, 0, 0.0158]], "relaxed_in": "r²SCAN", "starting_structure": "a calculated one from the Alexandria database"}, "values": {"mean_charges_e": {"Pd": 0.26, "Rh": 0.31, "Se": -0.22}, "charges_of_unlike_sites_e": {"Se1": -0.18, "Se2": -0.27}, "mean_basin_volumes_Å3": {"Pd": 16.4, "Rh": 15.4, "Se": 21.9}}, "ground_state": {"method": "r²SCAN", "program": "our DFT code", "energy_above_hull_meV_per_atom": 46, "magnetic_order": "none"}, "run_times": {"this_property": ["Our DFT code, r²SCAN single point with Bader charges (7 atoms, 784 k-points): 17 s on 16 vCPUs (AMD EPYC)."]}}